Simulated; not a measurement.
{"material": "PbBi₂Te₄ on Bi₂Te₃", "family": "stacked monolayers of unlike semiconductors", "design": {"first": "Bi2Te3", "second": "PbBi2Te4"}, "what": "The band offsets of one monolayer on another. The barrier for an electron is the second sheet's conduction edge less the first's, and for a hole the first's valence edge less the second's. Where a sheet's two faces are of different elements, the one named last faces the other sheet. A polar sheet's free structure may be given either way up. No sheet's stability was tested. Structures are Cartesian, in Å.", "method": "The programs are VASP 6.6.1 (our patched build r9) and our DFT code, both without spin polarisation. Each free sheet is relaxed in r²SCAN+rVV10 in VASP, within its structure type, after a rough relaxation in PBEsol. Its band edges against the vacuum are from HSE06 in VASP, plus a shift by spin–orbit coupling. Its r²SCAN edges, which are given for comparison, are also VASP's, without the coupling. For Bi₂Te₃, the spin–orbit shift is the difference between HSE06's bands with and without the coupling, in our DFT code. That sheet's bands are then interpolated onto a finer k-mesh, with the help of r²SCAN's bands with the coupling, also from our DFT code. For PbBi₂Te₄, the spin–orbit shift is the difference between HSE06's bands with and without the coupling, in our DFT code. That sheet's bands are then interpolated onto a finer k-mesh, with the help of r²SCAN's bands with the coupling, also from our DFT code. A slightly strained common cell gives the spacing, the binding and the dipole that joining makes, which is added to the offsets. The stack is relaxed in r²SCAN+rVV10 in VASP, with no dipole correction, and then in our DFT code, with a dipole correction, to forces of 0.03 eV/Å. Its binding and dipole are from single points in r²SCAN+rVV10 in our DFT code, with a dipole correction and without spin–orbit coupling. The common cell stands for a twisted or incommensurate stack, on which the spacing and binding depend. The sheets' mixing of states and screening of each other are left out, as are excitons, and an alloy is one ordered cell. The check against measurements used only VASP, with spin–orbit shifts from r²SCAN, so the steps in our DFT code are untested against measurement.", "check_against_measurements": {"summary": "No barrier for electrons was scored against a measurement in this family. Five between dichalcogenides of Mo, W or Pt were missed by 0.07 eV on average (Baranowski 2017, Li 2021, Catanzaro 2023, Zhao 2024, Zhang 2025). The one that was found for another sheet, from MoS₂ into BN, is converted from two measurements for holes that disagree (Xing 2020, Huberich 2026), and the calculation is 1.3 eV under their mean. The barrier for holes failed its check, mostly through doubtful measurements that it missed by up to 2.8 eV, as from WSe₂ into SnS₂ (Zribi 2019). It was 0.4 to 0.5 eV too small into BN from three dichalcogenides (Ulstrup 2019, Sushko 2020, Magorrian 2022), and 0.4 too large from MoSe₂ into PbI₂ (Xiao 2020). From WS₂ into GaS it is 0.97 eV, against 0.58 for stoichiometric GaS and 0.92 for a sulphur-poor film (Lu 2021). The least change below is a guess from those misses. No binding energy was checked.", "properties": {"barrier for electrons": {"bar": "unchecked", "least_change_taken_as_resolved": "0.6 eV"}}, "failed": {"barrier for holes": "an error in a change of 1.12 eV, against a bar of 0.35 and 1.07 for predicting no change, mostly through three doubtful measurements among nine"}}, "caution": "Some of these results are doubtful; see the notes after them.", "first": {"name": "Bi2Te3", "formula": "Bi2Te3", "structure_type": "five planes, like Bi₂Te₃", "edges_against_the_facing_vacuum_eV": {"r2SCAN": {"valence": -5.629, "conduction": -4.309}, "HSE06": {"valence": -5.79, "conduction": -4.307}, "HSE06_with_spin_orbit_shift": {"valence": -5.586, "conduction": -5.146}}, "edges_in_this_cell's_zone": ["0.28 Å⁻¹ from Γ", "Γ"], "gap_eV": 0.439, "least_direct_gap_eV": 0.609, "vacuum_rise_from_far_to_facing_side_eV": -0.0, "before_relaxing": {"symbols": ["Te", "Bi", "Te", "Bi", "Te"], "cell": [[4.5, 0.0, 0.0], [-2.25, 3.897114, 0.0], [0.0, 0.0, 20.0]], "positions": [[0.0, 0.0, 7.0], [0.0, 2.598076, 8.5], [2.25, 1.299038, 10.0], [0.0, 0.0, 11.5], [0.0, 2.598076, 13.0]]}, "relaxed": {"symbols": ["Te", "Bi", "Te", "Bi", "Te"], "cell": [[4.37051, 0.0, 0.0], [-2.185255, 3.784972, 0.0], [0.0, 0.0, 21.554565]], "positions": [[0.0, 0.0, 7.0], [-0.0, 2.523315, 8.7212], [2.185255, 1.261657, 10.777283], [-0.0, 0.0, 12.833365], [0.0, 2.523315, 14.554565]]}}, "second": {"name": "PbBi2Te4", "formula": "PbBi2Te4", "structure_type": "seven planes, like GeBi₂Te₄", "edges_against_the_facing_vacuum_eV": {"r2SCAN": {"valence": -5.625, "conduction": -4.274}, "HSE06": {"valence": -5.757, "conduction": -4.276}, "HSE06_with_spin_orbit_shift": {"valence": -5.534, "conduction": -5.085}}, "edges_in_this_cell's_zone": ["0.12 Å⁻¹ from Γ", "Γ"], "gap_eV": 0.449, "least_direct_gap_eV": 0.602, "vacuum_rise_from_far_to_facing_side_eV": 0.0, "before_relaxing": {"symbols": ["Bi", "Te", "Te", "Pb", "Te", "Bi", "Te"], "cell": [[4.467684, -0.0, 0.0], [-2.233842, 3.869128, 0.0], [0.0, 0.0, 25.323528]], "positions": [[0.0, -0.0, 16.65275], [0.0, 2.579418, 14.619537], [2.233842, 1.289709, 18.323528], [2.233842, 1.289709, 12.661764], [0.0, 0.0, 10.703991], [0.0, 2.579418, 8.670778], [2.233842, 1.289709, 7.0]]}, "relaxed": {"symbols": ["Bi", "Te", "Te", "Pb", "Te", "Bi", "Te"], "cell": [[4.429005, 0.0, 0.0], [-2.214503, 3.835631, 0.0], [0.0, 0.0, 25.330709]], "positions": [[2.214503, 3.835631, 16.651741], [0.0, 2.557087, 14.618971], [2.214503, 1.278544, 18.330709], [2.214503, 1.278544, 12.665354], [4.429005, 0.0, 10.711737], [0.0, 2.557087, 8.678968], [2.214503, 1.278544, 7.0]]}}, "alignment": "type II, with electrons in Bi₂Te₃ and holes in PbBi₂Te₄, 0.40 eV apart", "barriers_from_first_into_second_eV": {"electron": 0.051, "hole": -0.042}, "stack": {"principal_strains": [[0.0067, 0.0067], [-0.0066, -0.0066]], "spacing_A": 3.533, "rigid_binding_meV_per_A2": 13.7, "rise_of_second_sheet_by_the_dipole_eV": -0.01, "before_relaxing": {"symbols": ["Te", "Bi", "Te", "Bi", "Te", "Te", "Bi", "Te", "Bi", "Te", "Te", "Bi", "Te", "Bi", "Te", "Te", "Bi", "Te", "Bi", "Te", "Te", "Bi", "Te", "Bi", "Te", "Te", "Bi", "Te", "Bi", "Te", "Te", "Bi", "Te", "Bi", "Te", "Bi", "Te", "Te", "Pb", "Te", "Bi", "Te", "Bi", "Te", "Te", "Pb", "Te", "Bi", "Te", "Bi", "Te", "Te", "Pb", "Te", "Bi", "Te", "Bi", "Te", "Te", "Pb", "Te", "Bi", "Te", "Bi", "Te", "Te", "Pb", "Te", "Bi", "Te", "Bi", "Te", "Te", "Pb", "Te", "Bi", "Te", "Bi", "Te", "Te", "Pb", "Te", "Bi", "Te"], "cell": [[11.640921, 0.0, 0.0], [-5.820461, 10.081334, 0.0], [0.0, 0.0, 36.467274]], "positions": [[7.483449, 1.440191, 7.0], [4.988966, 0.960127, 8.7212], [5.82046, 3.360445, 10.777283], [7.483449, 1.440191, 12.833365], [4.988966, 0.960127, 14.554565], [6.651954, 5.760762, 7.0], [4.157471, 5.280698, 8.7212], [4.988966, 7.681016, 10.777283], [6.651954, 5.760762, 12.833365], [4.157471, 5.280698, 14.554565], [3.325977, 2.880381, 7.0], [0.831494, 2.400317, 8.7212], [1.662989, 4.800635, 10.777283], [3.325977, 2.880381, 12.833365], [0.831494, 2.400317, 14.554565], [0.0, 0.0, 7.0], [3.325976, 9.60127, 8.7212], [9.977932, 1.920254, 10.777283], [0.0, 0.0, 12.833365], [3.325976, 9.60127, 14.554565], [2.494482, 7.200953, 7.0], [-1e-06, 6.720889, 8.7212], [0.831494, 9.121207, 10.777283], [2.494482, 7.200953, 12.833365], [-1e-06, 6.720889, 14.554565], [-0.831495, 4.320572, 7.0], [8.314943, 3.840508, 8.7212], [-2.494483, 6.240826, 10.777283], [-0.831495, 4.320572, 12.833365], [8.314943, 3.840508, 14.554565], [-1.66299, 8.641143, 7.0], [-4.157473, 8.161079, 8.7212], [2.494483, 0.480064, 10.777283], [-1.66299, 8.641143, 12.833365], [-4.157473, 8.161079, 14.554565], [1.141493, 4.490571, 19.815533], [2.804482, 6.410826, 21.848303], [0.309999, 6.890889, 18.136565], [0.309999, 6.890889, 23.80192], [-2.184484, 7.370953, 25.755537], [2.804482, 6.410826, 27.788306], [0.309999, 6.890889, 29.467274], [4.467471, 1.61019, 19.815533], [6.13046, 3.530445, 21.848303], [3.635976, 4.010507, 18.136565], [3.635976, 4.010507, 23.80192], [1.141494, 4.490572, 25.755537], [6.13046, 3.530445, 27.788306], [3.635976, 4.010507, 29.467274], [1.972987, 8.811143, 19.815533], [9.456437, 0.650064, 21.848303], [6.961954, 1.130126, 18.136565], [6.961954, 1.130126, 23.80192], [4.467472, 1.610191, 25.755537], [9.456437, 0.650064, 27.788306], [6.961954, 1.130126, 29.467274], [8.624942, 3.050381, 19.815533], [-1.35299, 4.970635, 21.848303], [7.793448, 5.450698, 18.136565], [7.793448, 5.450698, 23.80192], [5.298965, 5.930762, 25.755537], [-1.35299, 4.970635, 27.788306], [7.793448, 5.450698, 29.467274], [0.309999, 0.17, 19.815533], [1.972988, 2.090254, 21.848303], [-0.521495, 2.570317, 18.136565], [-0.521495, 2.570317, 23.80192], [8.624943, 3.050381, 25.755537], [1.972988, 2.090254, 27.788306], [-0.521495, 2.570317, 29.467274], [-2.184485, 7.370952, 19.815533], [-0.521496, 9.291207, 21.848303], [-3.015979, 9.77127, 18.136565], [-3.015979, 9.77127, 23.80192], [0.31, 0.17, 25.755537], [-0.521496, 9.291207, 27.788306], [-3.015979, 9.77127, 29.467274], [5.298964, 5.930762, 19.815533], [6.961953, 7.851016, 21.848303], [4.46747, 8.331079, 18.136565], [4.46747, 8.331079, 23.80192], [1.972988, 8.811143, 25.755537], [6.961953, 7.851016, 27.788306], [4.46747, 8.331079, 29.467274]]}, "relaxed": {"symbols": ["Te", "Bi", "Te", "Bi", "Te", "Te", "Bi", "Te", "Bi", "Te", "Te", "Bi", "Te", "Bi", "Te", "Te", "Bi", "Te", "Bi", "Te", "Te", "Bi", "Te", "Bi", "Te", "Te", "Bi", "Te", "Bi", "Te", "Te", "Bi", "Te", "Bi", "Te", "Bi", "Te", "Te", "Pb", "Te", "Bi", "Te", "Bi", "Te", "Te", "Pb", "Te", "Bi", "Te", "Bi", "Te", "Te", "Pb", "Te", "Bi", "Te", "Bi", "Te", "Te", "Pb", "Te", "Bi", "Te", "Bi", "Te", "Te", "Pb", "Te", "Bi", "Te", "Bi", "Te", "Te", "Pb", "Te", "Bi", "Te", "Bi", "Te", "Te", "Pb", "Te", "Bi", "Te"], "cell": [[11.640921, 0.0, 0.0], [-5.820461, 10.081334, 0.0], [0.0, 0.0, 36.48935]], "positions": [[7.478924, 1.434273, 7.043999], [4.98689, 0.965841, 8.747173], [5.827031, 3.367162, 10.77445], [7.473817, 1.43717, 12.840047], [4.977266, 0.959788, 14.555233], [6.660482, 5.761718, 7.043415], [4.161471, 5.278262, 8.743961], [4.999565, 7.684222, 10.799375], [6.660789, 5.760349, 12.841851], [4.163294, 5.312844, 14.531343], [3.32295, 2.887199, 7.042459], [0.824687, 2.402568, 8.740701], [1.667761, 4.805916, 10.785811], [3.338022, 2.885433, 12.831278], [0.870046, 2.406671, 14.536985], [-0.002609, -0.003111, 7.042955], [3.321089, 9.594235, 8.742018], [9.975367, 1.897033, 10.788094], [0.000416, -0.005419, 12.85496], [3.301109, 9.619441, 14.553304], [2.494039, 7.198087, 7.038005], [0.000482, 6.720981, 8.740692], [0.813522, 9.119794, 10.782979], [2.500337, 7.214987, 12.808023], [-0.016808, 6.70614, 14.475254], [-0.831221, 4.317078, 7.038055], [8.314855, 3.836539, 8.746526], [-2.488575, 6.235157, 10.788402], [-0.832422, 4.298042, 12.804223], [8.326287, 3.813897, 14.545149], [-1.666279, 8.64492, 7.041015], [-4.153181, 8.162647, 8.739791], [2.481584, 0.491184, 10.797603], [-1.685234, 8.64911, 12.824055], [-4.165959, 8.14171, 14.56915], [1.138095, 4.475692, 19.794545], [2.805528, 6.407877, 21.808592], [0.330819, 6.898159, 18.132938], [0.311189, 6.890464, 23.780528], [-2.183526, 7.368124, 25.754064], [2.802861, 6.412305, 27.801291], [0.309981, 6.891851, 29.492837], [4.47481, 1.599716, 19.755649], [6.121089, 3.52949, 21.822684], [3.618641, 3.980084, 18.077583], [3.635894, 4.006396, 23.779772], [1.142125, 4.492277, 25.760059], [6.13092, 3.53135, 27.798564], [3.638101, 4.009644, 29.488581], [1.996109, 8.824911, 19.778229], [9.472867, 0.666164, 21.808989], [6.977499, 1.132182, 18.052877], [6.965843, 1.134126, 23.778016], [4.469113, 1.605277, 25.748464], [9.457242, 0.650472, 27.798847], [6.963122, 1.131758, 29.486079], [8.612049, 3.059516, 19.761196], [-1.361537, 4.981282, 21.811266], [7.791939, 5.471069, 18.059829], [7.785791, 5.449317, 23.780387], [5.292553, 5.931898, 25.7498], [-1.350039, 4.970955, 27.801173], [7.790807, 5.450489, 29.487308], [0.311519, 0.167353, 19.745912], [1.975729, 2.071792, 21.805889], [-0.558279, 2.583179, 18.074625], [-0.516136, 2.577042, 23.782748], [8.627305, 3.055952, 25.749776], [1.973988, 2.09226, 27.799569], [-0.519326, 2.569718, 29.489029], [-2.194881, 7.385342, 19.772915], [-0.508133, 9.2865, 21.812895], [-3.005096, 9.78706, 18.045191], [-3.010844, 9.764306, 23.783892], [0.312477, 0.171589, 25.747805], [-0.521433, 9.288912, 27.799914], [-3.015558, 9.769623, 29.487006], [5.29736, 5.924649, 19.756107], [6.950454, 7.85434, 21.796604], [4.4793, 8.306696, 18.052888], [4.463743, 8.336036, 23.784233], [1.975049, 8.811551, 25.754251], [6.962484, 7.850835, 27.79856], [4.468482, 8.334329, 29.4878]]}}, "notes_on_the_results": {"warnings": ["One barrier is too near zero for this method to settle the type of alignment."]}, "run_times": ["HSE06 bands of a free sheet in our DFT code, on 12×12 k-points, 2 runs (5 to 7 atoms): 51 to 84 s each on 16 vCPUs (AMD EPYC, Intel Xeon).", "HSE06 bands of a free sheet with spin–orbit coupling in our DFT code, on 12×12 k-points, 2 runs (5 to 7 atoms): 1,118 to 3,155 s each on 16 vCPUs (Intel Xeon).", "r²SCAN bands of a free sheet with spin–orbit coupling in our DFT code, on 24×24 k-points, 2 runs (5 to 7 atoms): 52 to 75 s each on 16 vCPUs (Intel Xeon).", "relaxation in r²SCAN+rVV10, in our DFT code (84 atoms): 55 s on 16 vCPUs (AMD EPYC).", "single point in r²SCAN+rVV10, in our DFT code, 3 runs (35 to 84 atoms): 27 to 46 s each on 16 vCPUs (AMD EPYC)."]}